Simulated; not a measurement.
{"formula": "AgAuF4", "space_group": "I4/mcm", "property": "refractive index and optical absorption", "method": {"name": "r²SCAN by independent particles, moved to HSE06's gap, without excitons, local fields, phonons or spin–orbit coupling", "program": "dft", "known_error": "In our tests on 54 crystals with direct gaps over 1.2 eV, it missed the refractive index measured below the gap by 3% on average, while Abbe numbers were about a quarter too high, and absorption near the edge was often only half the measured."}, "notes": ["If this gap lies between the filled and the empty d levels of Ag and Au, excitations within that shell can absorb light far below it.", "The onsets share the error of HSE06's gap. In our one test on a compound with trivalent Cu, Ag or Au, the mixed-valent AgO, HSE06's gap was a few tenths of an eV narrower than the measured one, though it often overstates other metals' gaps between d levels.", "The remaining notes are on the crystal's structure and ground state.", "r²SCAN puts Cu's and Ag's filled d levels too high, so such a compound's gap is typically 1 to 2 eV too narrow, and can close."], "caution": "Some of these results are doubtful; see the notes after them.", "structure": {"cell": {"a": 5.731, "c": 10.746}, "sites": [["Ag", "4a", 0, 0, 0.25], ["Au", "4d", 0, 0.5, 0], ["F", "16l", 0.1709, 0.6709, 0.1277]], "relaxed_in": "r²SCAN", "starting_structure": "a measured one from the Crystallography Open Database"}, "values": {"refractive_index_at_long_wavelengths": 1.92, "electronic_permittivity": 3.68, "refractive_index_at_589_nm": 2.07, "refractive_index_at_589_nm_by_polarisation": {"across c": 1.97, "along c": 2.24}, "birefringence_at_long_wavelengths": 0.199, "birefringence_at_589_nm": 0.268, "abbe_number": 5.7, "onset_of_direct_absorption_at_1_per_μm_eV": 2.85, "onset_above_band_gap_eV": 0.18, "onset_of_direct_absorption_at_10_per_μm_eV": 3.02, "direct_absorption_at_589_nm_per_μm": 0, "efficiency_of_an_ideal_solar_cell_0.5_μm_thick_by_direct_absorption_percent": 6.2}, "ground_state": {"method": "r²SCAN", "program": "dft", "energy_above_hull_meV_per_atom": 0, "magnetic_order": "none"}, "notes_on_the_results": {"notes": ["Every transition is moved up by 1.40 eV, which makes the least direct gap 2.76 eV, as in HSE06. The band gap in HSE06 is 2.67 eV, and without phonons nothing is absorbed between the two.", "The transition across r²SCAN's least direct gap, at Γ, is forbidden or nearly so: its Kane energy 2|p|²/m is under 0.01 eV. No transition at that point up to 3.0 eV higher has a mean Kane energy of 1 eV.", "Some polarisation reaches 1 per μm at 2.83 eV, and at 2.93 eV all of them do, a spread of 0.10 eV. By axis, it is first reached at 2.83 eV across c and 2.93 eV along c.", "Up to 10 eV, the mean ε₂, smoothed, has peaks of 8.1 at 3.5 eV, 0.33 at 5.1 eV, 1.7 at 6.8 eV and 6.5 at 7.6 eV.", "Sunlight (AM1.5G) offers 4.3 mA/cm² above the band gap of 2.67 eV, of which a film 500 nm thick on a mirror, with no reflection at its front, absorbs 2.8. With only the radiative loss of a perfect absorber with that gap, a film's efficiency would be 6.2%. That is as uncertain as the absorption near the edge.", "The shift exceeds the gap that it corrects, so the strength of the absorption near the edge is uncertain. If p, d or f levels of Au form a band edge, spin–orbit coupling mixes them, which can brighten a weak or forbidden transition, though not one that parity forbids, and can shrink the spread between polarisations.", "Spin–orbit coupling, which is left out, narrows the least direct gap by 0.10 eV, and may move the onsets by as much. The Abbe number would be lower, with the edge so near to blue light.", "In hindsight, the test on AgO probably shows no error of HSE06's."]}, "run_times": {"this_property": ["HSE06 single point with band energies (12 atoms, 5×5×5 k-mesh, bands at 1 k-point): 35 s on 16 vCPUs (AMD EPYC).", "r²SCAN single point with independent-particle optics, 2 runs (12 atoms, 5×5×5 k-mesh): 11 s (1 k-point for the optics, 17 empty bands) and 48 s (38 empty bands) on 4 vCPUs.", "Together these used 13 vCPU-minutes."]}}